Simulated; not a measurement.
{"formula": "HfO2", "space_group": "Pmn2_1", "property": "relaxed structure and formation energy", "method": {"name": "r²SCAN", "program": "dft", "known_error": "On oxides and halides in our tests, it missed measured formation enthalpies by 0.07 eV per atom and volumes by 1% on average. Its competing phases and elements may have used any of our builds. Put on one zero, their energies agreed within 0.13 meV per atom in nine of ten, but about one magnetic run in fifty ended in another state."}, "notes": ["A learned potential took the relaxation's first steps, and DFT finished it. No distortion of lower symmetry was looked for, except any that an order of spins or orbitals brings, so the crystal may be unstable against one.", "The values with spin–orbit coupling rest on a further run, with no atom moved. All the others leave it out.", "The hull is built from a list of measured and predicted phases of these elements, in the same method. Most of those were relaxed by a learned potential and then loosely by DFT, which in a few left the potential's cell as it was.", "In our tests the cohesive energies of 22 transition metals missed by 0.4 eV per atom on average, and a compound carries its elements' errors in proportion.", "A label such as O1 counts that element's sites, in the structure's order.", "The formation energy is relative to hcp Hf and O₂ molecules.", "The gap in r²SCAN is typically 20 to 30% too narrow, by our tests."], "caution": "Some of these results are doubtful; see the notes after them.", "structure": {"cell": {"a": 3.423, "b": 5.161, "c": 3.785}, "sites": [["Hf", "2a", 0, 0.238, 0], ["O", "2a", 0, 0.0554, 0.4931], ["O", "2a", 0, 0.569, 0.3456]], "relaxed_in": "r²SCAN", "before_relaxation": {"source": "a calculated one from the Open Quantum Materials Database", "space_group": "Pmn2_1", "cell": {"a": 3.414, "b": 5.149, "c": 3.773}, "sites": [["Hf", "2a", 0, 0.2379, 0], ["O", "2a", 0, 0.0554, 0.4931], ["O", "2a", 0, 0.5691, 0.3464]]}}, "values": {"formation_energy_eV_per_atom": -3.761, "energy_above_hull_meV_per_atom": 41, "cohesive_energy_eV_per_atom": 7.78, "band_gap_eV": 4.34, "gap_is_direct": false, "least_direct_gap_eV": 4.64, "density_g_per_cm3": 10.45, "volume_Å3_per_atom": 11.15, "magnetic_order": "none", "formation_energy_with_spin_orbit_eV_per_atom": -3.755, "band_gap_with_spin_orbit_eV": 4.3, "least_direct_gap_with_spin_orbit_eV": 4.52, "dimensions_of_bonding": 3, "is_polar": true, "nearest_neighbours_Å": {"Hf–O": 2.06}, "neighbours": {"Hf": "7 O at 2.06 to 2.29 Å [1 more O at 3.01 Å]", "O1": "4 Hf (1 at 2.09, 1 at 2.14 and 2 at 2.29 Å)", "O2": "3 Hf (2 at 2.06 and 1 at 2.15 Å)"}, "shortest_distances_of_other_pairs_Å": {"Hf–Hf": 3.42}, "lowest_mixture_of_other_formulas": [{"formula": "Hf7O13", "space_group": "P-1", "share_of_atoms": 0.952, "formation_energy_eV_per_atom": -3.582, "structure_is_by_analogy": true}, {"formula": "O2", "space_group": "C2/m", "share_of_atoms": 0.048, "formation_energy_eV_per_atom": -0.028, "structure_is_from": "the Materials Project"}], "energy_above_that_mixture_meV_per_atom": -348}, "measured": ["Measured on HfO2 (phase not stated): band gap 5.6 eV.", "Measured on HfO2 (phase not stated): cohesive energy 7.815 eV per atom (heats of formation).", "Measured on HfO2 (monoclinic, P21/c): cohesive energy 7.6959 eV per atom (0 K).", "Measured on HfO2 (monoclinic, P21/c): cohesive energy 7.81 eV per atom (atomization enthalpy at 298 K, thermochemical cycle).", "Measured on HfO2 (tetragonal, P42/nmc): density 10 g/cm³.", "Measured on HfO2 (phase not stated): density 10.2 g/cm³.", "Measured on HfO2 (phase not stated): formation enthalpy -271.5 kcal/mol (298 K).", "Measured on HfO2 (phase not stated): formation enthalpy -271 kcal/mol (298 K).", "Measured on HfO2 (monoclinic, P21/c): formation enthalpy -1144.7 kJ/mol (298 K).", "Measured on HfO2 (phase not stated): smallest direct gap 5.9 eV.", "Measured on HfO2 (monoclinic, P21/c): smallest direct gap 5.61 eV (powder, 300 K, diffuse reflectance).", "Measured on HfO2 (P21/c): volume 11.53 Å³/atom (diffraction)."], "notes_on_the_results": {"notes": ["Through its 7 O, Hf shares edges with 6 Hf, and corners with 6 Hf.", "The crystal lies 41 meV per atom above another structure of this formula, a measured one (COD 1528988) in space group P2_1/c. That structure has a formation energy of −3.802 eV per atom and 11.6 Å³ per atom, and is listed with 12 atoms in its primitive cell. On its own mesh of k-points, that structure's gap is 4.6 eV in r²SCAN.", "No moments survive from a start with parallel spins.", "The band gap is indirect, from the zone-boundary point k = (0, 0.5, 0) to a point near k = (0.29, 0.49, 0). The least direct gap lies at a point near k = (0.24, 0.06, 0). Here k is in the reciprocal axes of the conventional cell."]}, "run_times": {"relaxation_and_ground_state": ["The learned potential PET-MAD, first guess at the structure, which DFT may not use (6 atoms): 12 s on 4 vCPUs (Intel Xeon).", "r²SCAN single point, 3 runs (6 atoms): from 4 s (90 k-points) to 7 s (144 k-points, spin-polarised) on 4 vCPUs (AMD EPYC), summing to 17 s.", "r²SCAN relaxation (6 atoms, 144 k-points, 6 steps): 7 s on 4 vCPUs (AMD EPYC).", "r²SCAN single point with band energies, 3 runs (6 atoms, 144 k-points): from 3 s (bands at 20 k-points) to 9 s (bands at 171 k-points) on 4 vCPUs (AMD EPYC), summing to 16 s.", "r²SCAN+SOC single point with band energies (6 atoms, 90 k-points, bands at 15 k-points): 7 s on 4 vCPUs (AMD EPYC).", "Together these used 3.9 vCPU-minutes."]}}